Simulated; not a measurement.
{"formula": "MgTi4Co5", "space_group": "P4/mmm", "property": "magnetic ground state among collinear orders", "method": {"name": "r²SCAN", "program": "dft", "known_error": "On metals of V to Ni other than oxides and halides in our tests, it told rightly whether a magnet has a net moment or is an antiferromagnet in 82 of 96, made strong magnets' net moments 14% too large on average, and gave moments to 13 of 22 that have no magnetic order. Its competing phases and elements may have used any of our builds. Put on one zero, their energies agreed within 0.13 meV per atom in nine of ten, but about one magnetic run in fifty ended in another state."}, "notes": ["The moments are spins alone, and a site's is that within a sphere whose radius is about 0.4 of its atom's shortest bond.", "A label such as Ti1 counts that element's sites, in the structure's order.", "The polarisation is averaged over about 0.1 eV.", "Moments that are too large can reverse the polarisation's sign, as they do in iron.", "r²SCAN puts the magnetic metals Cr, Fe and Co too low in energy beside many of their compounds, so one that has been made can seem unstable, most of all where that element is among its competing phases.", "In our tests r²SCAN made most magnetic metals' net moments too large, a few by over half. A weak moment can be several times too large, and even a large one may not be real."], "caution": "Some of these results are doubtful; see the notes after them.", "structure": {"cell": {"a": 2.985, "c": 15.092}, "sites": [["Mg", "1a", 0, 0, 0], ["Ti", "2g", 0, 0, 0.1997], ["Ti", "2g", 0, 0, 0.4002], ["Co", "1d", 0.5, 0.5, 0.5], ["Co", "2h", 0.5, 0.5, 0.1152], ["Co", "2h", 0.5, 0.5, 0.3046]], "relaxed_in": "r²SCAN", "starting_structure": "a calculated one from the Alexandria database"}, "values": {"magnetic_order": "ferromagnetic", "kind_of_order_is_decided_in_this_method": false, "net_moment_μB_per_formula_unit": 3.25, "magnetisation_T": 0.28, "site_moments_μB": {"Mg": -0.07, "Ti1": -0.36, "Ti2": -0.33, "Co1": 1.4, "Co2": 1.02, "Co3": 1.34}, "spin_polarisation_at_fermi_level_percent": 52, "list_of_orders": [{"order": "parallel spins", "energy_meV_per_magnetic_atom": 0}, {"order": "spins opposed in none of the Co2–Co3 pairs at 2.86 Å, none of the Co1–Co3 pairs at 2.95 Å, none of the Co1–Co1 pairs at 2.98 Å and all of the Co2–Co2 pairs at 3.48 Å", "energy_meV_per_magnetic_atom": 7.8}, {"order": "spins opposed in all of the Co2–Co3 pairs at 2.86 Å, none of the Co1–Co3 pairs at 2.95 Å, none of the Co1–Co1 pairs at 2.98 Å and all of the Co2–Co2 pairs at 3.48 Å", "energy_meV_per_magnetic_atom": 15.5}]}, "ground_state": {"method": "r²SCAN", "program": "dft", "energy_above_hull_meV_per_atom": 11}, "notes_on_the_results": {"notes": ["By their coarse meshes of k-points, the list's energies can be several meV off.", "The magnetic order is undecided, since the lowest states are too close to rank with confidence. One of them has opposed spins and no net moment, and the values are for another. The opposed moments on Ti are too small to count in the order's name, and over 0.5 μB they would make it ferrimagnetic.", "This is the lowest state found from 26 collinear starts. The list's distances and energies, per Co, are from rougher runs with fewer k-points, on the structure relaxed from parallel spins. With the two compared states relaxed and with the full k-points, the best other state lies 2.2 meV per Co higher. The best other state turns over less often than the simplest orders do, as with two layers up and two down, or unevenly, as with one spin in four. Against parallel spins, the lowest of the simplest lies at +28 meV per Co with the full k-points. The list leaves out further states, from +31 up."]}}